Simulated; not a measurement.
{"formula": "Ca6Mg2O", "space_group": "Fm-3m", "property": "Bader charges", "method": {"name": "r²SCAN, with Bader's analysis of the density", "program": "our DFT code", "known_error": "In our tests on over 100 crystals, our DFT code's and VASP's mean charges of an element differed by 0.01 e in the median, and by about 0.3 e at most, in perchlorates, where our DFT code's match a calculation with all the electrons."}, "notes": ["A Bader charge is not an oxidation state: in a salt it's usually smaller, and in an alloy it also counts how the atoms share the space.", "Our own script averages the atoms' charges, and gives any maximum of the density on a bond between two like atoms of a non-metal or metalloid to those atoms.", "Electrons between the atoms, as in an electride, count as an atom's unless the density has a maximum there."], "values": {"mean_charges_e": {"Ca": 1.17, "Mg": -2.27, "O": -1.62}, "mean_basin_volumes_Å3": {"Ca": 19.0, "Mg": 61.5, "O": 18.0}, "electrons_outside_the_atoms_per_formula_unit": 0.85}, "structure": {"cell": {"a": 10.242}, "sites": [["Ca", "24e", 0.2403, 0, 0], ["Mg", "8c", 0.25, 0.25, 0.25], ["O", "4a", 0, 0, 0]], "relaxed_in": "r²SCAN", "starting_structure": "a calculated one from the Alexandria database"}, "ground_state": {"method": "r²SCAN", "program": "our DFT code", "energy_above_hull_meV_per_atom": 68, "magnetic_order": "none"}, "notes_on_the_results": {"notes": ["The density has maxima away from the nuclei, whose 0.85 electrons per formula unit belong to no atom.", "The basins leave out 5% of the cell, where the density is under 0.001 electrons per bohr³ or belongs to no atom."]}, "run_times": {"this_property": ["Our DFT code, r²SCAN single point with Bader charges (9 atoms, 7×7×7 k-mesh): 10 s on 4 vCPUs (AMD EPYC)."]}}